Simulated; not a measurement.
{"material": "amorphous Si₂N₂O", "defect": "In in place of Si", "method": "These results are calculated by density functional theory, in the hybrid HSE06 unless a key names another functional. The film is modelled by 6 periodic cells, with no surface, which were chosen from 32 for a low energy, a wide gap and few dangling bonds. First the learned potential PET-MAD-S 1.6 quenched 1 from the melt at about 60 K/ps, with springs to keep hot anions from pairing; learned NEP potentials quenched 5 from the melt at about 4 K/ps and a chosen density, with springs against gas molecules, and the learned PET-MAD-S 1.6 annealed those. r²SCAN then aged each by keeping whichever of over 100 local disturbances lowered it, and r²SCAN+rVV10 relaxed it to zero stress. Plain r²SCAN then relaxed its atoms once more. Each site is a random Si atom of a cell. The film only relaxes about the defect, and isn't melted or annealed with it, so an impurity that was there during growth may be bonded otherwise. Our plane-wave PAW DFT code relaxed each charge at fixed volume and spin, first in r²SCAN (500 eV) from distorted starts and from the neighbouring charges' structures, and then in HSE06 (450 eV) from the best of those, at the k-point (¼, ¼, ¼), with Γ too for the band edges. Spin–orbit coupling and zero-point motion are left out. Charged cells have Kumagai and Oba's correction, and vertical levels that of Gake et al., both in our own code, with the film's dielectric constants from perturbation theory in r²SCAN, at Γ in one to three of its cells.", "known_error": "In our tests, mostly on vacancies, H and main-group guests in oxides and nitrides, a site's thermodynamic level in HSE06 moved by 0.05 eV in VASP at the same structures (root mean square), by 0.2 in a cell four times as large, and by 0.2 with 60% more starts, which moved a mean of six sites by 0.1. Most hardly moved, and a few by 1 eV or more. Those starts moved HSE06's vertical levels by 0.4 eV, and formation energies in both HSE06 and r²SCAN by 0.2, apart from two sites in Si₃N₄. Where we compared them, HSE06's gaps of such cells lay from about 1.5 eV under measured ones (SiO₂ and AlN) to about 1 over (Nb₂O₅), so whether a level near an edge is in a real film's gap isn't settled.", "check_against_measurements": "We found no measured level of an identified defect in an amorphous nitride. In HSE06, eleven vertical levels in amorphous oxides were 0.9 eV from measured absorption, photoemission and detrapping energies (root mean square), which misses our bar of 0.6, though an absorption also has the attraction that these leave out. The error in a change was 1.2 eV, against 2.1 for predicting none. HSE06's thermodynamic levels in two silicate glasses failed against redox potentials in melts: under 80% of pairs were in order, and changes were worse than predicting none. A melt compensates each charge and these cells don't, and the errors follow the defect's charge, by about 1 eV for each unit.", "definitions": "A level is the Fermi level at which two relaxed charges are equal in energy, whatever barrier lies between them. A vertical level keeps the atoms of its first charge, and has no attraction between electron and hole. Each method's edges are its own highest filled and lowest empty levels of the same cell with nothing added. They can be tail states, and they and the film's own traps can lie on the miscoordinated atoms that a fast quench leaves. U is the level at which a charge gains an electron less that at which it loses one. It is given only at sites where every carrier is on or beside the defect, and the spin on the In changes in both steps with no bond between anions made or broken, so its mean needn't be the difference of the mean levels. A carrier counts as spread if under about half of it lies in a sphere of 15 atoms' volume. So small a cell can't hold a shallow, hydrogen-like state. A state with no unpaired electron is spin-restricted. Each method has its own state of each charge, which is the lowest that it found, except that one with a spread carrier has to be 0.7 eV lower to count, and one with a carrier trapped elsewhere 0.5 eV. Charges that weren't tried can be lower, as the film itself can trap further carriers. A bond is any contact within 0.45 Å of the covalent radii's sum that no third atom bridges at over 80°. Formation energies have the Fermi level at the method's own valence edge, and exchange atoms with tetragonal In and Si. They leave out what the glass itself gained, where undoing the defect shows a gain. If the In held all the change, its formal valence would be the charge plus 4. An atom's spin or share is that in its Voronoi cell.", "charges_tried": ["0", "−1", "−2"], "charges_left_out_as_too_large_for_the_cell": ["−3"], "site": "6 of 6", "place_angstrom": [4.6, 0.22, 2.77], "bonds_of_the_Si_that_was_there_in_r2scan": "N at 1.73, N at 1.76, N at 1.80, N at 1.82 Å", "the_host_cells_atoms_by_number_of_bonds_in_r2scan": {"N": {"3": 44}, "O": {"2": 20, "3": 2}, "Si": {"4": 42, "5": 2}}, "structure_before_relaxing_made_from_the_r2scan_host": {"lattice_angstrom": [[10.602, 0.083, -0.054], [0.084, 11.062, -0.032], [-0.054, -0.032, 10.816]], "positions_angstrom": {"N1": [1.18, 4.73, 6.43], "N2": [1.58, 5.72, 3.87], "N3": [7.95, 3.45, 2.6], "N4": [6.39, 2.63, 0.89], "N5": [0.71, 10.54, 4.69], "N6": [7.68, 6.04, 6.36], "N7": [5.09, 1.87, 3.32], "N8": [0.5, 0.35, 10.41], "N9": [1.75, 10.67, 7.6], "N10": [3.73, 3.99, 5.15], "N11": [10.57, 3.55, 3.62], "N12": [10.17, 7.51, 6.52], "N13": [0.47, 1.92, 6.33], "N14": [1.13, 6.64, 10.46], "N15": [5.77, 1.3, 9.47], "N16": [9.42, 2.08, 1.14], "N17": [5.32, 9.5, 9.59], "N18": [10.58, 5.58, 1.64], "N19": [3.13, 9.51, 5.32], "N20": [6.38, 7.42, 2.72], "N21": [7.07, 0.59, 7.64], "N22": [2.62, 10.17, 10.61], "N23": [6.09, 7.38, 8.45], "N24": [8.04, 8.15, 4.47], "N25": [5.72, 9.97, 3.44], "N26": [0.22, 8.9, 9.09], "N27": [7.38, 8.5, 0.16], "N28": [8.34, 10.9, 10.56], "N29": [8.08, 9.09, 7.98], "N30": [3.73, 8.57, 7.42], "N31": [8.54, 4.3, 10.58], "N32": [3.04, 10.73, 2.77], "N33": [9.77, 10.49, 6.89], "N34": [2.86, 6.34, 1.61], "N35": [1.71, 4.02, 0.22], "N36": [4.87, 0.29, 1.04], "N37": [4.46, 8.61, 1.33], "N38": [9.27, 6.07, 4.09], "N39": [8.59, 10.11, 2.65], "N40": [3.58, 7.42, 9.87], "N41": [3.68, 2.65, 10.72], "N42": [8.71, 1.93, 9.42], "N43": [9.44, 1.37, 3.97], "N44": [8.12, 6.32, 1.61], "O45": [0.46, 10.69, 2.09], "O46": [4.87, 2.58, 7.28], "O47": [5.35, 7.4, 5.78], "O48": [2.03, 2.79, 8.4], "O49": [5.41, 4.29, 3.02], "O50": [7.57, 10.56, 5.29], "O51": [3.0, 5.02, 9.05], "O52": [4.33, 0.14, 7.2], "O53": [5.16, 5.25, 7.16], "O54": [7.67, 3.92, 7.96], "O55": [6.46, 3.69, 5.6], "O56": [5.51, 6.3, 0.45], "O57": [1.63, 7.01, 8.02], "O58": [2.65, 6.65, 5.86], "O59": [9.03, 3.58, 5.77], "O60": [1.61, 8.43, 3.27], "O61": [1.81, 1.58, 1.53], "O62": [2.93, 3.52, 2.62], "O63": [3.9, 7.56, 3.81], "O64": [10.26, 3.92, 8.35], "O65": [10.0, 8.79, 0.72], "O66": [9.3, 6.73, 10.06], "Si67": [0.99, 6.46, 6.71], "Si68": [0.83, 3.27, 7.41], "Si69": [1.46, 5.56, 0.87], "Si70": [0.49, 0.11, 6.39], "Si71": [4.19, 3.35, 3.59], "Si72": [10.58, 5.25, 3.33], "Si73": [7.97, 6.9, 3.22], "Si74": [5.02, 3.87, 6.34], "Si75": [5.09, 8.48, 2.91], "Si76": [1.33, 10.3, 9.33], "Si77": [4.08, 7.1, 0.64], "Si78": [2.56, 2.9, 1.18], "Si79": [10.09, 2.6, 5.0], "Si80": [8.82, 3.58, 9.04], "Si81": [7.42, 0.81, 9.34], "Si82": [8.55, 9.61, 0.88], "Si83": [2.66, 3.58, 9.68], "Si84": [7.76, 4.31, 6.38], "Si85": [2.15, 9.88, 3.95], "Si86": [10.47, 7.86, 10.28], "Si87": [4.6, 8.18, 8.77], "Si88": [8.03, 3.11, 0.84], "Si89": [3.24, 10.12, 6.94], "Si90": [9.8, 8.94, 7.67], "Si91": [5.43, 1.14, 7.81], "Si92": [4.38, 9.95, 0.17], "Si93": [2.38, 5.04, 5.22], "Si94": [8.05, 10.49, 6.83], "Si95": [1.72, 11.09, 1.07], "Si96": [9.41, 2.57, 2.75], "Si97": [3.81, 7.97, 5.78], "Si98": [6.9, 8.67, 9.28], "Si99": [6.31, 2.99, 2.57], "Si100": [2.34, 6.48, 9.31], "Si101": [8.84, 7.02, 5.48], "Si102": [10.1, 10.91, 3.35], "Si103": [6.14, 6.57, 6.96], "Si104": [2.43, 7.05, 3.11], "Si105": [5.16, 1.74, 0.12], "Si106": [7.42, 9.69, 3.92], "Si107": [9.22, 5.72, 0.52], "Si108": [6.75, 7.16, 1.07], "Si109": [9.57, 1.02, 10.62], "In110": [4.6, 0.22, 2.77]}}, "gap_in_hse06_ev": 4.62, "gap_in_r2scan_ev": 3.67, "levels": [{"charges": "0/−1", "above_valence_edge_in_hse06_ev": 1.46, "below_conduction_edge_in_hse06_ev": 3.16, "above_valence_edge_in_r2scan_ev": 0.88, "notes_on_hse06": ["Here the spin changes on the atoms beside the In, and hardly on the In itself."]}, {"charges": "−1/−2", "above_valence_edge_in_hse06_ev": 3.83, "below_conduction_edge_in_hse06_ev": 0.79, "above_valence_edge_in_r2scan_ev": 3.06, "notes_on_hse06": ["Here a carrier lies mainly on the film's atoms beyond the defect's first neighbours at charge −2, in a trap that the film has anyway or that the defect made."]}], "vertical_levels": [{"from_charge": "0", "to_charge": "−1", "above_valence_edge_in_hse06_ev": 2.63, "below_conduction_edge_in_hse06_ev": 1.99}, {"from_charge": "−1", "to_charge": "0", "above_valence_edge_in_hse06_ev": 0.45, "below_conduction_edge_in_hse06_ev": 4.17}], "states_in_hse06": [{"charge": "0", "unpaired_electrons": 1, "carriers": "on or beside the defect", "lowest_of_the_charges_tried_at_fermi_levels": "below 1.46 eV", "formation_energy_in_r2scan_ev": 3.4, "bonds_of_the_added_In": "N at 2.05, N at 2.09, N at 2.09, N at 2.21 Å", "atoms_with_most_spin": [{"atom": "N32", "spin": 0.84, "from_the_added_atom_angstrom": 2.2, "bonds": "Si at 1.76, Si at 2.00, In at 2.21 Å"}], "unpaired_electrons_tried_in_either_method": [1], "starts": {"HSE06": 3, "r²SCAN": 14}, "largest_force_ev_per_angstrom": 0.017, "relaxed_positions_of_atoms_that_moved_over_0.15_angstrom": {"N7": [5.26, 2.22, 3.5], "N10": [3.78, 4.14, 5.13], "N25": [5.77, 9.73, 3.68], "N32": [2.72, 10.57, 2.67], "O45": [0.3, 10.8, 2.04], "O49": [5.41, 4.55, 2.87], "O60": [1.5, 8.3, 3.34], "Si71": [4.27, 3.6, 3.56], "Si85": [1.95, 9.74, 4.02], "Si99": [6.33, 3.21, 2.54], "In110": [4.66, 0.33, 2.99]}}, {"charge": "−1", "unpaired_electrons": 0, "lowest_of_the_charges_tried_at_fermi_levels": "above 1.46 eV and below 3.83 eV", "formation_energy_in_r2scan_ev": 4.28, "correction_included_in_hse06_ev": 0.12, "bonds_of_the_added_In": "N at 2.08, N at 2.10, N at 2.11, N at 2.12 Å", "unpaired_electrons_tried_in_either_method": [0], "starts": {"HSE06": 1, "r²SCAN": 7}, "largest_force_ev_per_angstrom": 0.018, "relaxed_positions_of_atoms_that_moved_over_0.15_angstrom": {"N7": [5.24, 2.2, 3.49], "N25": [5.76, 9.74, 3.67], "N32": [2.7, 10.54, 2.65], "O45": [0.26, 10.8, 2.04], "O49": [5.42, 4.54, 2.87], "O60": [1.45, 8.28, 3.4], "Si71": [4.27, 3.59, 3.55], "Si85": [1.98, 9.79, 3.95], "Si99": [6.32, 3.18, 2.55], "In110": [4.53, 0.31, 2.99]}}, {"charge": "−2", "unpaired_electrons": 1, "carriers": "some trapped elsewhere in the film", "lowest_of_the_charges_tried_at_fermi_levels": "above 3.83 eV", "formation_energy_in_r2scan_ev": 7.35, "correction_included_in_hse06_ev": 0.67, "bonds_of_the_added_In": "N at 2.07, N at 2.10, N at 2.10, N at 2.11 Å", "atoms_with_most_spin": [{"atom": "Si67", "spin": 0.55, "from_the_added_atom_angstrom": 7.2, "bonds": "O at 1.59, N at 1.74, N at 1.86 Å"}, {"atom": "N12", "spin": 0.1, "from_the_added_atom_angstrom": 7.6, "bonds": "Si at 1.73, Si at 1.74, Si at 1.77 Å"}], "other_minima": [{"uncorrected_energy_over_this_in_hse06_ev": 1.34, "unpaired_electrons": 1, "carriers": "on or beside the defect"}], "unpaired_electrons_tried_in_either_method": [1], "starts": {"HSE06": 2, "r²SCAN": 12}, "largest_force_ev_per_angstrom": 0.022, "relaxed_positions_of_atoms_that_moved_over_0.15_angstrom": {"N7": [5.25, 2.18, 3.48], "N12": [9.91, 7.52, 6.74], "N25": [5.77, 9.75, 3.62], "N29": [8.01, 9.18, 8.08], "N32": [2.69, 10.53, 2.66], "O45": [0.26, 10.8, 2.03], "O49": [5.41, 4.52, 2.92], "O58": [3.05, 6.53, 5.84], "O60": [1.49, 8.26, 3.39], "Si67": [0.76, 6.49, 6.62], "Si71": [4.26, 3.55, 3.59], "Si85": [1.99, 9.75, 3.96], "Si99": [6.32, 3.17, 2.56], "In110": [4.51, 0.3, 2.99]}}]}